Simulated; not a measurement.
{"formula": "Pd6ZnBi", "space_group": "P4/mmm", "property": "orbital make-up of the electronic states", "method": {"name": "r²SCAN, with Löwdin's projections of the states", "program": "our DFT code", "known_error": "In our tests on 61 crystals, our DFT code and VASP agreed within 0.05 eV on a centre and 1 point on a share nine times in ten, but another choice of orbitals often changes a share by 10 to 60% of itself, and typically moves a centre by 0.1 eV, or by 0.3 for an early metal's d and 0.7 for a metal's p."}, "notes": ["Our DFT code projects the states on free atoms' orbitals, made orthogonal by Löwdin's method, and our own script averages over energy, so counts and shares are approximate.", "A shell's centre is the mean energy of the middle 80% of its filled states, over all its element's atoms, and its marks are the means around their 10% and 90% points. Its count includes its share of the bonds, so a formally empty shell has one too.", "In our tests against measurement (in arXiv:1505.05245 and arXiv:2007.11150), r²SCAN put the d states of Zn and Cd 1.6 to 3.2 eV too high.", "Energies are from the Fermi level, and states are counted down to −12 eV, or −17 for Zn 3d, Bi 6s and Bi 6p. A shell may have gaps between its marks, so its centre is a mean and needn't be a level. Weight in a distant band can pull a mark far out, and the centre too.", "Densities of states are of both spins, and are converged to about 5%, except beside narrow peaks and in dips. Those at the Fermi level are averaged over about 0.1 eV, so beside a steep edge they take in its tail.", "The rest of the states lies in shells that aren't named, such as most elements' outer s, or in no orbital, as between the atoms. Most metals' empty p shells aren't projected on, so their neighbours' counts and shares take in part of that weight.", "These states are calculated without spin–orbit coupling, which would split Bi 6p."], "values": {"filled_shells": {"Pd 4d": {"electrons_per_atom": 9.4, "centre_eV": -2.53, "lower_mark_eV": -4.4, "upper_mark_eV": -0.8}, "Zn 3d": {"electrons_per_atom": 10.0, "centre_eV": -6.83, "lower_mark_eV": -6.9, "upper_mark_eV": -6.3}, "Bi 6s": {"electrons_per_atom": 1.8, "centre_eV": -10.96, "lower_mark_eV": -12.5, "upper_mark_eV": -1.6}, "Bi 6p": {"electrons_per_atom": 2.9, "centre_eV": -4.47, "lower_mark_eV": -6.1, "upper_mark_eV": -1.4}}, "states_at_the_fermi_level_per_eV_per_atom": 0.73, "mean_states_per_eV_per_atom_in_ranges_from_the_fermi_level": {"−1.5 to 0 eV": 1.34, "−0.3 to 0 eV": 0.96, "0 to 0.3 eV": 0.41, "0 to 1.5 eV": 0.33}, "shares_at_the_fermi_level_percent": {"Pd 4d": 81, "Bi 6p": 4, "the rest": 14}, "states_at_the_fermi_level_per_eV_per_atom_of_its_element": {"Pd 4d": 0.79, "Zn 3d": 0.009, "Bi 6s": 0.028, "Bi 6p": 0.26}}, "structure": {"cell": {"a": 4.009, "c": 7.892}, "sites": [["Pd", "1a", 0, 0, 0], ["Pd", "1b", 0, 0, 0.5], ["Pd", "4i", 0, 0.5, 0.2348], ["Zn", "1c", 0.5, 0.5, 0], ["Bi", "1d", 0.5, 0.5, 0.5]], "relaxed_in": "r²SCAN", "starting_structure": "a calculated one from the Alexandria database"}, "ground_state": {"method": "r²SCAN", "program": "our DFT code", "energy_above_hull_meV_per_atom": 19, "magnetic_order": "none"}, "notes_on_the_results": {"notes": ["Within 1.5 eV of the Fermi level the density of states, per eV and atom and averaged over about 0.1 eV, is highest (2.29) at the lower end of that range. Within 1.5 eV of the Fermi level it is lowest (0.15) at +0.55 eV."]}, "run_times": {"this_property": ["Our DFT code, r²SCAN single point with density of states (8 atoms, 405 k-points, 2,304-point k-mesh for the density of states): 10 s on 16 vCPUs (AMD EPYC)."]}}